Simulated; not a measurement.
{"formula": "LiLuW2O8", "space_group": "P2/c", "property": "electric field gradients and quadrupole couplings", "method": {"name": "r²SCAN", "program": "our DFT code", "known_error": "In our tests on 74 crystals, 83 quadrupole couplings of various elements lay typically 10% from the measured ones, and within 25% four times in five, though small ones can be far off."}, "notes": ["The gradients are for atoms at rest. Vzz is the tensor's principal value of largest size. A coupling is the size of eQVzz/h, for the isotope's tabulated quadrupole moment Q (Stone, IAEA, INDC(NDS)-0833, 2021). A site's number counts its element's sites in the structure's order.", "Spin–orbit coupling is left out, which can move the gradients at and beside Lu and W. In our tests it moved some heavy elements' by next to nothing, and Bi's in Bi₂Se₃ by over half.", "We haven't compared a gradient at W with measurement, so the known error doesn't cover it.", "The remaining notes are on the crystal's structure and ground state.", "In a wide-gap oxide of Ti, V, Nb, Ta, Mo or W, the gap in r²SCAN is typically 0 to 15% below the measured edge of absorption, by our tests."], "caution": "Some of these results are doubtful; see the notes after them.", "values": {"sites": {"Li": {"Vzz_1e21_V_per_m2": 0.09, "asymmetry": 0.83, "Vzz_axis": "along b", "isotope": "7Li", "quadrupole_coupling_size_MHz": 0.087, "highest_NQR_line_MHz": 0.048}, "Lu": {"Vzz_1e21_V_per_m2": 12.6, "asymmetry": 0.72, "isotope": "175Lu", "quadrupole_coupling_size_MHz": 1060, "highest_NQR_line_MHz": 215}, "W": {"Vzz_1e21_V_per_m2": 23.4, "asymmetry": 0.84}, "O1": {"Vzz_1e21_V_per_m2": -3.14, "asymmetry": 0.95, "isotope": "17O", "quadrupole_coupling_size_MHz": 1.94, "highest_NQR_line_MHz": 0.518}, "O2": {"Vzz_1e21_V_per_m2": -1.38, "asymmetry": 0.87, "isotope": "17O", "quadrupole_coupling_size_MHz": 0.852, "highest_NQR_line_MHz": 0.23}, "O3": {"Vzz_1e21_V_per_m2": -1.56, "asymmetry": 0.8, "isotope": "17O", "quadrupole_coupling_size_MHz": 0.966, "highest_NQR_line_MHz": 0.264}, "O4": {"Vzz_1e21_V_per_m2": 1.96, "asymmetry": 0.97, "isotope": "17O", "quadrupole_coupling_size_MHz": 1.21, "highest_NQR_line_MHz": 0.322}}}, "structure": {"cell": {"a": 4.96, "b": 5.863, "c": 10.825, "beta": 115.05}, "sites": [["Li", "2e", 0, 0.2271, 0.25], ["Lu", "2f", 0.5, 0.8178, 0.25], ["W", "4g", 0.2654, 0.32, 0.0153], ["O", "4g", 0.1575, 0.3934, 0.5983], ["O", "4g", 0.2283, 0.1258, 0.1335], ["O", "4g", 0.2809, 0.136, 0.8865], ["O", "4g", 0.3446, 0.4056, 0.3885]], "relaxed_in": "r²SCAN", "starting_structure": "a calculated one from the Materials Project"}, "ground_state": {"method": "r²SCAN", "program": "our DFT code", "energy_above_hull_meV_per_atom": 0, "magnetic_order": "none"}, "notes_on_the_results": {"notes": ["Where the asymmetry is near 1, Vzz's sign and axis say little.", "The remaining notes are on the crystal's structure and ground state.", "An estimate puts this formula's other structure higher. It rests on a stored DFT result in VASP's r²SCAN, shifted by a fit to the scale of our DFT code's r²SCAN. Only the shift depends on a structure that a learned potential relaxed."]}, "run_times": {"this_property": ["Our DFT code, r²SCAN single point with electric field gradients (24 atoms, 140 k-points): 12 s on 16 vCPUs (AMD EPYC)."]}}